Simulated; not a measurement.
{"series": "on hydroxylated monoclinic HfO₂(001), with 7.6 bridging OH per nm²: first ZrL₄ binds at O–H and loses L as HL; and in this step the grafted group loses L as HL to another O–H", "what_changes": "the ligand L", "about": "These values are gathered from the members' own records, and the series may have further members that aren't given here. A pair of members is compared in the methods that have both. The methods disagree on it if two put it in opposite orders, each by more than any stated margin, and it's otherwise too close to tell if one is within that margin. Signs are counted likewise. A percentage is null where the mean size is within the margin. Agreement between methods doesn't show that they're right.", "quantities": [{"quantity": "the largest rise on the whole way from the reactants to the products, any desorption included, in eV", "methods_and_checks": ["Plane-wave PAW DFT on slabs in VASP 6.6.1, with no zero-point terms. A learned potential proposed the structures, r²SCAN+rVV10 converged them, and any other method is a single point on those. This sort of step missed our check against measurements. Against 4 measured apparent activation energies, of silanes with silica's OH and of water with Al–CH₃, with zero-point terms added, r²SCAN+rVV10 was off by 0.27 eV on average (31% of their mean size), and too low in 2. On the same structures the error was 0.26 eV (30%) in HSE06-D3(BJ), 0.28 eV (33%) in rev-vdW-DF2, 0.48 eV (56%) in RPBE. Of 5 differences over 0.3 eV between those cases, r²SCAN+rVV10 had the right sign in 3, and was off by 0.45 eV (55%) on average. One reference was measured in supercritical CO₂, and one is our slope through two measured rates. No barrier of a metal precursor, or on a nitride, was checked. As a rough test of energies, one molecule's ligand exchanges in r²SCAN+rVV10 released this share of a whole cycle's measured heat, which includes the film's condensation: 72% for Al₂O₃. These checks, and any counts of repeated searches, are from calculations in our DFT code, another code. On our DFT code's structures for 81 cases, VASP's barriers and energies differed from that code's by a mean 0.016 eV in r²SCAN+rVV10 (1.4% of their mean size), by 0.009 eV or less in HSE06-D3(BJ) and RPBE (under 1%), and by 0.031 eV in rev-vdW-DF2 (3%). In the 38 quickest of 64 cases that were repeated whole, r²SCAN+rVV10's values differed by a median 0.013 eV (1%). But three of those searches ended with another path or site, and had values up to fourfold, or 1.5 eV, apart. RPBE has no dispersion term, so can put a state that dispersion binds, as it does a large adsorbed molecule, far too high. The methods' agreement is therefore also counted without it."], "members": [{"member": "Cl", "note": "Its own record lists a doubt. Its step draws two distant sites together, and its energies may be far lower at a closer pair.", "r²SCAN+rVV10": 1.95, "HSE06-D3(BJ)": 1.88, "rev-vdW-DF2": 1.68, "RPBE": 0.97}, {"member": "NMe₂", "r²SCAN+rVV10": 1.26, "HSE06-D3(BJ)": 1.21, "rev-vdW-DF2": 1.13, "RPBE": 0.42}], "agreement": {"margin": 0.03, "all methods but RPBE": {"on_each_member's_sign": {"agree": 2, "disagree": 0}, "on_each_pair's_order": {"agree": 1, "disagree": 0}}, "all methods": {"on_each_member's_sign": {"agree": 2, "disagree": 0}, "on_each_pair's_order": {"agree": 1, "disagree": 0}}, "HSE06-D3(BJ) against r²SCAN+rVV10": {"on_each_member's_sign": {"agree": 2, "disagree": 0}, "on_each_pair's_order": {"agree": 1, "disagree": 0}, "mean_difference": -0.06, "mean_absolute_difference_as_percent_of_the_mean_size": 3.7, "mean_absolute_difference_in_changes_between_members_as_percent_of_their_mean_size": 2.9}, "rev-vdW-DF2 against r²SCAN+rVV10": {"on_each_member's_sign": {"agree": 2, "disagree": 0}, "on_each_pair's_order": {"agree": 1, "disagree": 0}, "mean_difference": -0.2, "mean_absolute_difference_as_percent_of_the_mean_size": 12.5, "mean_absolute_difference_in_changes_between_members_as_percent_of_their_mean_size": 20.3}, "RPBE against r²SCAN+rVV10": {"on_each_member's_sign": {"agree": 2, "disagree": 0}, "on_each_pair's_order": {"agree": 1, "disagree": 0}, "mean_difference": -0.91, "mean_absolute_difference_as_percent_of_the_mean_size": 56.7, "mean_absolute_difference_in_changes_between_members_as_percent_of_their_mean_size": 20.3}}}, {"quantity": "the reaction energy, in eV", "methods_and_checks": ["Plane-wave PAW DFT on slabs in VASP 6.6.1, with no zero-point terms. A learned potential proposed the structures, r²SCAN+rVV10 converged them, and any other method is a single point on those. This sort of step missed our check against measurements. Against 4 measured apparent activation energies, of silanes with silica's OH and of water with Al–CH₃, with zero-point terms added, r²SCAN+rVV10 was off by 0.27 eV on average (31% of their mean size), and too low in 2. On the same structures the error was 0.26 eV (30%) in HSE06-D3(BJ), 0.28 eV (33%) in rev-vdW-DF2, 0.48 eV (56%) in RPBE. Of 5 differences over 0.3 eV between those cases, r²SCAN+rVV10 had the right sign in 3, and was off by 0.45 eV (55%) on average. One reference was measured in supercritical CO₂, and one is our slope through two measured rates. No barrier of a metal precursor, or on a nitride, was checked. As a rough test of energies, one molecule's ligand exchanges in r²SCAN+rVV10 released this share of a whole cycle's measured heat, which includes the film's condensation: 72% for Al₂O₃. These checks, and any counts of repeated searches, are from calculations in our DFT code, another code. On our DFT code's structures for 81 cases, VASP's barriers and energies differed from that code's by a mean 0.016 eV in r²SCAN+rVV10 (1.4% of their mean size), by 0.009 eV or less in HSE06-D3(BJ) and RPBE (under 1%), and by 0.031 eV in rev-vdW-DF2 (3%). In the 38 quickest of 64 cases that were repeated whole, r²SCAN+rVV10's values differed by a median 0.013 eV (1%). But three of those searches ended with another path or site, and had values up to fourfold, or 1.5 eV, apart. RPBE has no dispersion term, so can put a state that dispersion binds, as it does a large adsorbed molecule, far too high. The methods' agreement is therefore also counted without it."], "members": [{"member": "Cl", "note": "Its own record lists a doubt. Its step draws two distant sites together, and its energies may be far lower at a closer pair. In RPBE another of its products lies lower.", "r²SCAN+rVV10": 1.53, "HSE06-D3(BJ)": 1.5, "rev-vdW-DF2": 1.37, "RPBE": 0.84}, {"member": "NMe₂", "r²SCAN+rVV10": 0.53, "HSE06-D3(BJ)": 0.45, "rev-vdW-DF2": 0.4, "RPBE": -0.65}], "agreement": {"margin": 0.03, "all methods but RPBE": {"on_each_member's_sign": {"agree": 2, "disagree": 0}, "on_each_pair's_order": {"agree": 1, "disagree": 0}}, "all methods": {"on_each_member's_sign": {"agree": 1, "disagree": 1}, "on_each_pair's_order": {"agree": 1, "disagree": 0}}, "HSE06-D3(BJ) against r²SCAN+rVV10": {"on_each_member's_sign": {"agree": 2, "disagree": 0}, "on_each_pair's_order": {"agree": 1, "disagree": 0}, "mean_difference": -0.055, "mean_absolute_difference_as_percent_of_the_mean_size": 5.3, "mean_absolute_difference_in_changes_between_members_as_percent_of_their_mean_size": 5.0}, "rev-vdW-DF2 against r²SCAN+rVV10": {"on_each_member's_sign": {"agree": 2, "disagree": 0}, "on_each_pair's_order": {"agree": 1, "disagree": 0}, "mean_difference": -0.145, "mean_absolute_difference_as_percent_of_the_mean_size": 14.1, "mean_absolute_difference_in_changes_between_members_as_percent_of_their_mean_size": 3.0}, "RPBE against r²SCAN+rVV10": {"on_each_member's_sign": {"agree": 1, "disagree": 1}, "on_each_pair's_order": {"agree": 1, "disagree": 0}, "mean_difference": -0.935, "mean_absolute_difference_as_percent_of_the_mean_size": 90.8, "mean_absolute_difference_in_changes_between_members_as_percent_of_their_mean_size": 49.0}}}]}